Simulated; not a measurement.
{"material": "amorphous Ge₄₇Te₅₃", "nominal_atomic_percent": {"Ge": 47.0, "Te": 53.0}, "how_its_cells_were_made": "A learned potential (a NEP) cooled 6 melts of about 100 atoms (starting temperature 1200 K) at 0.7 to 2.1 K/ps, under 0.3 GPa, and another, PET-MAD, annealed them. VASP, in r²SCAN+rVV10 without spin, then relaxed each glass's atoms and volume at 0 K. The melts were cooled under a load, which was chosen to bring six trial glasses near their measured densities. So fast a quench leaves more disorder than a real glass has, and the composition may really crystallise or unmix.", "cell": "Number 3 of 6. One cell's values scatter about the glass's.", "atoms_in_the_cell": {"Ge": 47, "Te": 53}, "structure": {"method": "A learned potential's quench, last relaxed in r²SCAN+rVV10 by our DFT code.", "cubic_cell_side_angstrom": 14.571, "positions_angstrom": {"Ge": [[9.04, 1.89, 1.08], [12.93, 10.57, 9.14], [12.15, 6.68, 4.79], [12.76, 8.37, 11.81], [11.8, 6.7, 8.34], [5.45, 6.57, 10.61], [5.17, 10.45, 6.17], [1.3, 14.49, 3.9], [3.01, 14.03, 0.61], [1.83, 1.35, 11.52], [10.13, 3.09, 11.79], [10.45, 10.77, 14.16], [9.56, 13.18, 11.03], [4.19, 12.39, 10.99], [7.8, 14.19, 12.59], [13.92, 4.91, 7.77], [5.78, 14.29, 11.14], [13.73, 12.44, 1.77], [12.55, 10.46, 13.04], [7.57, 12.75, 0.11], [13.05, 6.17, 13.13], [7.05, 12.84, 4.02], [5.09, 9.04, 4.13], [6.79, 10.48, 1.06], [12.86, 8.8, 1.87], [4.49, 7.76, 13.82], [8.27, 0.25, 7.68], [0.99, 12.0, 12.52], [2.51, 7.54, 1.02], [2.16, 7.55, 7.25], [12.97, 4.82, 0.72], [8.77, 14.04, 5.37], [10.54, 4.08, 0.85], [7.24, 5.99, 1.89], [14.16, 2.24, 12.78], [10.69, 3.4, 9.25], [2.36, 4.44, 12.57], [6.83, 2.22, 7.88], [2.09, 2.54, 9.26], [3.01, 2.32, 6.78], [5.14, 10.29, 9.73], [8.24, 3.58, 4.41], [7.42, 7.15, 7.69], [3.93, 5.52, 4.35], [14.1, 2.16, 5.93], [12.47, 14.27, 6.1], [0.01, 10.36, 5.03]], "Te": [[14.56, 9.96, 0.13], [1.51, 12.0, 3.09], [10.63, 12.34, 6.03], [12.88, 12.37, 11.35], [7.87, 7.31, 10.38], [14.02, 2.2, 8.72], [10.05, 12.89, 1.03], [3.88, 11.75, 13.48], [10.0, 5.41, 13.16], [1.23, 6.76, 13.3], [7.41, 12.93, 9.26], [12.1, 4.15, 5.88], [1.78, 14.54, 6.49], [2.85, 1.53, 2.74], [13.6, 4.45, 11.24], [12.17, 10.43, 3.79], [8.5, 4.16, 7.89], [5.05, 5.24, 12.89], [5.33, 2.08, 10.01], [2.12, 5.14, 9.86], [7.03, 8.45, 13.98], [10.59, 0.76, 8.73], [5.47, 2.58, 5.67], [9.93, 7.54, 6.59], [0.25, 9.01, 10.33], [14.18, 12.25, 6.97], [9.99, 1.45, 4.21], [1.46, 4.22, 5.77], [8.78, 10.79, 12.16], [4.36, 10.17, 1.9], [3.76, 5.26, 1.64], [6.84, 3.25, 2.07], [3.74, 8.47, 11.23], [7.88, 2.22, 13.11], [6.47, 6.76, 4.49], [6.32, 14.2, 1.92], [11.69, 1.3, 13.03], [3.12, 10.22, 7.8], [0.33, 3.08, 0.63], [13.79, 7.93, 6.77], [3.9, 1.25, 13.19], [10.93, 8.68, 9.96], [4.9, 12.93, 5.48], [4.56, 5.61, 8.34], [10.47, 8.4, 0.81], [1.85, 13.49, 10.28], [7.88, 10.37, 3.55], [13.3, 0.22, 3.43], [7.46, 9.92, 7.16], [0.38, 14.01, 14.28], [14.04, 6.48, 2.52], [9.82, 5.53, 2.98], [2.56, 7.93, 4.56]]}}, "density": {"method": "The volume that VASP's r²SCAN+rVV10 gave after the learned potential's quench.", "known_error": "It was about 4% under the measured density in 32 chalcogenide glasses and films.", "g_per_cm3": 5.46}, "thermal_conductivity": {"method": "Calculated by the harmonic theory of Allen and Feldman, in r²SCAN+rVV10 without spin, by our plane-wave PAW DFT code. That relaxed the cell's atoms again at its volume, to 0.003 eV/Å, and found its force constants by perturbation theory, at 300 eV and Γ. They were interpolated to 4×4×4 wavevectors. The long-ranged forces of the Born charges are left out in this cell, where the filled and empty levels at that k-point, which may be a defect's, lie within 0.5 eV, and the levels there are smeared by 0.05 eV. A mode's diffusivity sums its couplings to the others by the heat flux, and we gave that sum's delta function a Gaussian's standard deviation of 0.32 meV, which is four spacings of the lower half of the modes. The modes have Bose–Einstein statistics, and the structure is frozen at every temperature. Anharmonicity, the long free paths of sound waves, any electrons' heat and a film's interfaces are left out.", "known_error": "It usually reads low, and it failed its check on changes. For about 35 chalcogenide glasses and films at room temperature, it gave a median of about 0.75 of the measured value, and 0.6 to 1.15 for eight in ten. Most bulk selenides read about 0.7, as did Ge₂Sb₂Te₅, the best-measured film, while one laboratory's films and two Te-rich glasses mostly read high. It followed the changes among bulk Ge–Ga–Se glasses, but among like tellurides it did worse than assuming none. Other temperatures are unchecked, and many such glasses soften or crystallise below 600 K.", "cautions": ["Some of these results are doubtful; see the notes after them."], "at_300_k_w_per_m_k": 0.175, "along_x_y_and_z_at_300_k_w_per_m_k": [0.17, 0.167, 0.186], "by_temperature_w_per_m_k": {"100 K": 0.163, "150 K": 0.17, "200 K": 0.172, "250 K": 0.174, "300 K": 0.175, "400 K": 0.175, "500 K": 0.176, "600 K": 0.176}, "notes_on_the_results": {"cautions": ["In this cell, some interpolated modes away from Γ are imaginary, and are left out."]}}, "notes_on_the_results": {"remarks": ["3 of the 6 melts showed Bragg peaks at first, and ended amorphous only when cooled again, faster."]}, "run_times": ["r²SCAN+rVV10 relaxation, perturbation theory and Allen–Feldman sums in our DFT code (100 atoms): 1,062 s on 16 vCPUs (AMD EPYC)."]}